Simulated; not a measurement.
{"formula": "TiB", "space_group": "Pnma", "property": "dilute substitutional solute", "of": {"solute": "Cu"}, "method": {"name": "r²SCAN supercell, relaxed in a fixed cell and corrected for its strain", "program": "dft", "known_error": "In pure non-magnetic metals, plain r²SCAN missed 22 measured heats of solution by 0.13 eV on average and up to 0.5, 32 changes of volume by 0.6 Å³ and up to 3.8, with transition metals' the worst, and 18 bindings with a vacancy by 0.07 eV and up to 0.2, and all three heats at saturation were 0.3 to 0.7 eV too high; no compound was checked."}, "notes": ["One atom of Cu took the place of one of B or Ti in a supercell of 96 atoms that repeats every 11.0 Å, and the atoms were relaxed in the fixed cell. Each of two unlike sites was calculated."], "structure": {"cell": {"a": 6.102, "b": 3.048, "c": 4.557}, "sites": [["Ti", "4c", 0.1776, 0.25, 0.1225], ["B", "4c", 0.0301, 0.25, 0.5995]], "relaxed_in": "r²SCAN", "starting_structure": "a measured one from the Crystallography Open Database"}, "values": {"replaces": "B", "heat_of_solution_from_its_element_eV": 1.58, "chemical_potential_of_the_replaced_atom_for_that_heat_from_its_element_eV": -1.79, "heat_of_solution_at_saturation_eV": 1.87, "change_of_volume_Å3_per_solute_atom": 8.8}, "ground_state": {"method": "r²SCAN", "program": "dft", "energy_above_hull_meV_per_atom": 0, "magnetic_order": "none"}, "notes_on_the_results": {"notes": ["Its heat of solution on B is 1.58 eV, counted from fcc Cu (space group Fm-3m). That is for the growth of the host that favours the solute most, with a chemical potential, counted from the element at 0 K, of −1.79 eV for B, in equilibrium with elemental Ti. The heat would be 2.41 eV on Ti, in the growth that favours each. So those differences needn't be site preferences. The Cu prefers the site of B to that of Ti by 1.03 eV where the host is grown poorest in B, and the site of B to that of Ti by 0.64 eV where it is poorest in Ti. At saturation the heat on B is 1.87 eV, with chemical potentials, counted from the elements at 0 K, of −0.12 eV for Cu and −1.62 eV for B, in equilibrium with solid TiCu from the Materials Project. The higher the heat at saturation, the less dissolves.", "With the Cu on B, relaxing moves the nearest atoms: 2 B by 0.14 Å outwards. The Cu ends 0.17 Å off the site, and as nearest neighbours has 2 B at 2.05 Å and 4 Ti at 2.41 Å. By the cell's stress and the host's bulk modulus, each atom of Cu would swell the crystal by 8.8 Å³, or 83% of a mean atom's volume. For the fixed cell's strain, 0.03 eV has been taken off its energy there. For a large misfit, larger cells changed the heats by up to 0.2 eV in our three tests, and may change them by more. The Cu has next to no moment.", "On Ti the Cu would change the volume by −2.8 Å³, and has 7 B at 2.34 to 2.64 Å.", "No site between the atoms was calculated. Each cell was relaxed again after the Cu had been pushed 0.3 Å off its place, so that no symmetry could hold it. That gained no more than 0.02 eV. A lower form may still have been missed. Zero-point motion and the entropy of vibrations are left out."]}, "run_times": {"this_property": ["Choice of a supercell: 2 s on 16 vCPUs (Intel Xeon).", "r²SCAN single point, 7 runs: from 7 s (8 atoms, 2,304 k-points) to 5.9 min (96 atoms, 192 k-points) on 16 vCPUs, summing to 18 min.", "r²SCAN relaxation in a fixed cell, 6 runs (96 atoms, 3×3×3 k-mesh): from 64 s (4 steps) to 2.7 min (5 steps) on 16 vCPUs (AMD EPYC), summing to 12 min.", "Together these used 8.0 vCPU-hours.", "Its runs, timed or not, include those on the perfect crystal, but not any shared ones behind its elements' energies and its competing phases."]}}